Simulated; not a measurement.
{"material": "amorphous Mg₃₈Al₃₁Si₃₁ oxide", "nominal_atomic_percent": {"Al": 12.58, "Mg": 15.42, "O": 59.43, "Si": 12.58}, "how_its_cells_were_made": "The learned potential PET-MAD-S 1.6 cooled 6 melts of about 97 atoms (starting temperature 3800 to 4300 K) at 84 to 96 K/ps, with its pressure corrected to DFT's, to 45% of their starting temperature, and then to 300 K in a few ps. VASP, in r²SCAN+rVV10 without spin, then relaxed each glass's atoms and volume at 0 K. Springs kept the hot anions from pairing. So fast a quench leaves more disorder than a real glass has, and the composition may really crystallise or unmix.", "cell": "Number 6 of 6. One cell's values scatter about the glass's.", "atoms_in_the_cell": {"Al": 14, "Mg": 15, "O": 60, "Si": 12}, "structure": {"method": "A learned potential's quench, last relaxed in r²SCAN+rVV10 by our DFT code.", "cubic_cell_side_angstrom": 10.693, "positions_angstrom": {"Al": [[5.04, 10.45, 5.26], [0.11, 4.36, 4.86], [0.85, 7.29, 4.48], [10.0, 3.38, 7.63], [1.56, 1.86, 5.84], [5.65, 5.8, 4.38], [3.13, 4.34, 5.93], [7.78, 10.49, 3.56], [6.28, 5.55, 9.37], [2.52, 5.07, 3.15], [3.32, 6.42, 8.5], [5.54, 1.19, 1.88], [7.14, 6.38, 1.53], [5.58, 4.24, 1.54]], "Mg": [[7.53, 9.66, 0.42], [4.54, 2.89, 3.82], [9.69, 6.5, 6.98], [8.37, 2.69, 3.19], [1.1, 6.89, 1.5], [4.56, 1.64, 7.19], [4.95, 8.04, 10.63], [5.36, 8.78, 2.71], [9.97, 4.7, 1.72], [10.35, 8.47, 10.07], [7.09, 8.02, 5.36], [1.34, 8.84, 7.44], [7.91, 0.67, 8.72], [3.34, 7.96, 4.85], [2.76, 4.43, 0.51]], "O": [[8.82, 4.62, 7.04], [3.98, 1.25, 2.76], [2.37, 6.77, 3.59], [6.74, 1.31, 7.27], [9.55, 1.65, 7.98], [10.46, 6.18, 0.11], [8.74, 6.48, 2.18], [5.19, 1.28, 0.22], [6.74, 5.14, 0.36], [1.11, 1.66, 9.08], [8.89, 0.79, 2.47], [10.64, 6.06, 5.34], [5.97, 8.31, 7.32], [9.24, 8.8, 1.0], [1.92, 10.14, 2.36], [6.45, 7.94, 1.18], [0.07, 4.42, 8.78], [3.85, 8.76, 1.35], [2.45, 10.67, 10.57], [2.16, 5.74, 9.73], [3.26, 8.19, 7.99], [1.42, 8.38, 0.36], [4.67, 3.85, 10.69], [9.04, 3.03, 1.22], [7.04, 3.4, 5.61], [7.48, 6.8, 9.0], [1.05, 0.48, 6.79], [3.91, 2.19, 8.77], [3.09, 2.63, 6.25], [5.34, 1.52, 5.19], [8.39, 8.77, 3.56], [0.22, 1.21, 0.78], [0.26, 3.11, 6.16], [6.54, 9.81, 4.81], [7.84, 9.4, 9.06], [1.89, 4.28, 4.58], [1.86, 1.2, 4.28], [2.63, 2.46, 0.34], [0.08, 7.77, 2.97], [3.88, 4.35, 2.32], [6.32, 4.54, 7.93], [8.35, 0.77, 10.61], [8.44, 7.98, 6.83], [4.53, 4.58, 4.88], [6.23, 5.47, 2.76], [9.73, 3.99, 3.61], [7.96, 1.26, 4.67], [1.36, 4.99, 1.83], [5.07, 9.53, 9.45], [5.21, 7.5, 4.33], [6.94, 5.93, 5.62], [6.16, 2.76, 2.47], [4.76, 6.45, 9.5], [6.46, 10.45, 2.26], [0.27, 7.11, 8.42], [0.05, 9.88, 8.71], [4.37, 10.3, 6.88], [1.57, 8.36, 5.6], [3.05, 5.63, 7.02], [3.77, 9.86, 4.19]], "Si": [[0.21, 0.68, 8.15], [1.55, 1.31, 10.58], [7.46, 8.15, 8.12], [0.53, 5.81, 9.42], [4.65, 9.11, 7.99], [2.44, 9.46, 0.97], [4.2, 2.34, 10.27], [9.3, 1.45, 1.03], [2.8, 0.29, 3.4], [9.27, 8.02, 2.41], [7.24, 4.66, 6.62], [6.9, 1.8, 5.75]]}}, "density": {"method": "The volume that VASP's r²SCAN+rVV10 gave after the learned potential's quench.", "known_error": "It was 4% from the measured density (root mean square) in 45 oxide glasses and dense films.", "g_per_cm3": 2.77}, "thermal_conductivity": {"method": "Calculated by the harmonic theory of Allen and Feldman, in r²SCAN+rVV10 without spin, by our plane-wave PAW DFT code. That relaxed the cell's atoms again at its volume, to 0.003 eV/Å, and found its force constants by perturbation theory, at 500 eV and Γ. They were interpolated to 4×4×4 wavevectors, with the long-ranged forces of the Born charges. A mode's diffusivity sums its couplings to the others by the heat flux, and we gave that sum's delta function a Gaussian's standard deviation of 1.4 meV, which is four spacings of the lower half of the modes. The modes have Bose–Einstein statistics, and the structure is frozen at every temperature. Anharmonicity, the long free paths of sound waves, any electrons' heat and a film's interfaces are left out.", "known_error": "It usually reads low, and it failed its check on films. For about 55 bulk oxide glasses at room temperature, it gave a median 0.8 of the measured value, and 0.65 to 1.1 for eight in ten. About a quarter of those were measured as diffusivities, which we multiplied by our own heat capacities. For 19 oxide and nitride films the median was 0.8 too, but that range was 0.5 to 1.6, and it predicted the changes between one laboratory's films no better than assuming none. In–Zn and In–Ga–Zn oxides read 0.45 to 0.75, and no oxide of Hf or Zr could be checked. Other temperatures are nearly unchecked, and the cold values can be much lower still, as Si₃N₄'s was at 100 K.", "at_300_k_w_per_m_k": 1.14, "along_x_y_and_z_at_300_k_w_per_m_k": [1.07, 1.17, 1.19], "by_temperature_w_per_m_k": {"100 K": 0.522, "150 K": 0.767, "200 K": 0.938, "250 K": 1.06, "300 K": 1.14, "400 K": 1.26, "500 K": 1.32, "600 K": 1.36}}, "dielectric_response": {"method": "Perturbation theory in r²SCAN+rVV10 by our DFT code, on a shifted 2×2×2 mesh, with the ions' part from the harmonic modes at Γ. One soft mode can dominate that part in a cell.", "known_error": "These weren't themselves checked against measurements. In 356 oxide cells both constants were a median 2% above those of a method in VASP, whose static constant erred by about 25% against measured oxides. That one was 1.6 to 1.8 times too high for five of nine films with much La or Zr, and only 0.4 to 0.6 of the four highest measured constants, those of Nb₂O₅, SrTa₂O₆, LaLuO₃ and a bismuth borate.", "electronic_dielectric_constant": 2.56, "static_dielectric_constant": 7.29, "mean_born_charges_e": {"Al": 2.6, "Mg": 2.02, "O": -1.72, "Si": 3.03}}, "run_times": ["r²SCAN+rVV10 relaxation, perturbation theory with a field and Allen–Feldman sums in our DFT code (101 atoms): 405 s on 16 vCPUs (AMD EPYC)."]}